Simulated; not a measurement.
{"formula": "Pb8Zn(BO3)6", "space_group": "R-3", "property": "Seebeck coefficient against doping and temperature", "of": {"carriers": "holes"}, "method": {"name": "Boltzmann equation at a constant relaxation time, on HSE06's bands with spin–orbit coupling, as our own script fitted them to its levels and r²SCAN's", "program": "The DFT code and BoltzTraP2 26.3.1", "known_error": "In our only tests with gaps over 1 eV in r²SCAN, on three oxides and TiCoSb, whose gaps reach 2.2 eV, it fell short of all 14 measured coefficients, typically by a third."}, "notes": ["BoltzTraP2 interpolated the bands from 100 k-points that symmetry leaves distinct, and misses further points near the edges by about 1 meV.", "Each mass is that of one parabolic band with as many holes and the same conductivity or Seebeck coefficient.", "The values without an axis are for grains of all orientations side by side.", "While one sign of carrier conducts, the coefficient depends on how the relaxation time changes with energy, and not on its length. The second set of values has scattering in proportion to the density of states, which in doped crystals missed measurements by more, nearly always falling short, and sometimes had the wrong sign.", "The highest power factor is sought among the dopings of 10¹⁷ to 10²¹ per cm³ that give the coefficient the carriers' own sign, and leave the Fermi level within 0.5 eV of the gap.", "Doping only moves the Fermi level in the static crystal's bands, which is crude at 10²¹ per cm³. Phonon drag and polarons are left out, and whether the crystal can be so doped or so heated isn't calculated.", "The remaining notes are on the crystal's structure and ground state.", "The gap in r²SCAN is typically 20 to 30% too narrow, by our tests.", "With spin–orbit coupling a gap in r²SCAN is usually too narrow, so it needn't be nearer the real one than the gap without."], "structure": {"cell": {"a": 9.59, "c": 18.251}, "sites": [["Pb", "6c", 0, 0, 0.1907], ["Pb", "18f", 0.0333, 0.2695, 0.5853], ["Zn", "3a", 0, 0, 0], ["B", "18f", 0.0183, 0.6034, 0.5724], ["O", "18f", 0.0081, 0.3999, 0.129], ["O", "18f", 0.03, 0.187, 0.072], ["O", "18f", 0.0663, 0.5596, 0.4138]], "relaxed_in": "r²SCAN", "starting_structure": "a calculated one from the Materials Cloud three-dimensional crystals database, as copied in the data set Massive Atomic Diversity"}, "values": {"net_doping_per_cm3": [1e+18, 1e+19, 1e+20, 1e+21], "seebeck_coefficient_microvolt_per_K": {"300 K": [630, 432, 241, 83], "600 K": [722, 524, 327, 142], "900 K": [767, 568, 370, 177]}, "seebeck_coefficient_with_scattering_by_density_of_states_microvolt_per_K": {"300 K": [554, 357, 169, 20], "600 K": [659, 460, 265, 90], "900 K": [720, 522, 325, 140]}, "seebeck_coefficient_by_axis_microvolt_per_K": {"a": {"300 K": [642, 444, 253, 91], "600 K": [736, 538, 341, 155], "900 K": [778, 580, 382, 188]}, "c": {"300 K": [616, 418, 227, 70], "600 K": [702, 504, 307, 119], "900 K": [746, 548, 350, 156]}}, "conductivity_over_relaxation_time_1e18_per_ohm_m_s": {"300 K": [0.009, 0.089, 0.86, 6.1], "600 K": [0.0056, 0.056, 0.55, 4.4], "900 K": [0.004, 0.04, 0.39, 3.3]}, "conductivity_over_relaxation_time_by_axis_1e18_per_ohm_m_s": {"a": {"300 K": [0.0072, 0.072, 0.7, 5.5], "600 K": [0.005, 0.05, 0.49, 4.1], "900 K": [0.0038, 0.037, 0.37, 3.3]}, "c": {"300 K": [0.013, 0.12, 1.2, 7.3], "600 K": [0.0069, 0.069, 0.66, 4.8], "900 K": [0.0044, 0.044, 0.43, 3.5]}}, "fermi_level_below_the_valence_band_top_eV": {"300 K": [-0.13, -0.07, 0.0, 0.09], "600 K": [-0.32, -0.2, -0.08, 0.06], "900 K": [-0.54, -0.36, -0.18, 0.01]}, "conductivity_mass_in_electron_masses": {"300 K": [3.1, 3.2, 3.3, 4.6], "600 K": [5.0, 5.0, 5.2, 6.5], "900 K": [7.1, 7.1, 7.2, 8.4]}, "seebeck_mass_in_electron_masses": {"300 K": [2.9, 2.9, 2.9, 2.9], "600 K": [2.9, 2.9, 2.9, 2.8], "900 K": [2.8, 2.8, 2.8, 2.6]}, "highest_power_factor_over_relaxation_time_1e10_W_per_m_K2_s": {"300 K": 6.0, "600 K": 9.4, "900 K": 11}, "doping_at_that_power_factor_per_cm3": {"300 K": 3e+20, "600 K": 6e+20, "900 K": 9e+20}, "seebeck_coefficient_at_that_power_factor_microvolt_per_K": {"300 K": 159, "600 K": 183, "900 K": 189}, "gap_of_these_bands_eV": 3.89}, "ground_state": {"method": "r²SCAN", "program": "dft", "energy_above_hull_meV_per_atom": 6, "magnetic_order": "none"}, "notes_on_the_results": {"notes": ["The bands are r²SCAN's, corrected by a fit to HSE06's own levels at 33 k-points. Near the edges the fit misses a point that is left out of it by about 8 meV, on average.", "The bands have a gap of 3.89 eV, against a gap of 3.19 eV in r²SCAN with spin–orbit coupling.", "Within 0.3 eV of their top, the valence bands have maxima at the zone-boundary point k = (0, 0, 1.5) (one valley). Here k is in the reciprocal axes of the conventional cell. Valleys with a barrier of under 15 meV between them count as one."]}, "run_times": {"this_property": ["r²SCAN+SOC single point with band energies, 5 runs (33 atoms, 3×3×3 k-mesh): from 15 s (bands at 3 k-points) to 95 s (bands at 62 k-points) on 16 vCPUs (Intel Xeon), summing to 3.9 min.", "Gaussian-process model of a hybrid's correction to the bands, 3 runs: 1 to 2 s each on 4 vCPUs (AMD EPYC), summing to 5 s.", "HSE06+SOC single point with band energies, 5 runs (33 atoms, 9 k-points, bands at 6 k-points, light settings): 2.4 to 5.1 min each on 32 vCPUs (Intel Xeon), summing to 17 min.", "BoltzTraP2, band interpolation and Boltzmann transport (33 atoms, 17 bands, 100 irreducible k-points): 3 s on 4 vCPUs (AMD EPYC).", "BoltzTraP2, band interpolation and search for valleys (33 atoms, 17 bands, 100 irreducible k-points): 2 s on 4 vCPUs (AMD EPYC).", "Together these used 10 vCPU-hours."]}}